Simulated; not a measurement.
{"formula": "AuPb3", "space_group": "I-42m", "property": "orbital make-up of the electronic states", "method": {"name": "r²SCAN, with Löwdin's projections of the states", "program": "our DFT code", "known_error": "In our tests on 61 crystals, our DFT code and VASP agreed within 0.05 eV on a centre and 1 point on a share nine times in ten, but another choice of orbitals often changes a share by 10 to 60% of itself, and typically moves a centre by 0.1 eV, or by 0.3 for an early metal's d and 0.7 for a metal's p."}, "notes": ["Our DFT code projects the states on free atoms' orbitals, made orthogonal by Löwdin's method, and our own script averages over energy, so counts and shares are approximate.", "A shell's centre is the mean energy of the middle 80% of its filled states, over all its element's atoms, and its marks are the means around their 10% and 90% points. Its count includes its share of the bonds, so a formally empty shell has one too.", "Energies are from the Fermi level, and states are counted down to −12 eV, or −17 for Pb 6s and Pb 6p. A shell may have gaps between its marks, so its centre is a mean and needn't be a level. Weight in a distant band can pull a mark far out, and the centre too.", "Densities of states are of both spins, and are converged to about 5%, except beside narrow peaks and in dips. Those at the Fermi level are averaged over about 0.1 eV, so beside a steep edge they take in its tail.", "The rest of the states lies in shells that aren't named, such as most elements' outer s, or in no orbital, as between the atoms. Most metals' empty p shells aren't projected on, so their neighbours' counts and shares take in part of that weight.", "These states are calculated without spin–orbit coupling, which would split Au 5d and Pb 6p."], "values": {"filled_shells": {"Au 5d": {"electrons_per_atom": 9.6, "centre_eV": -4.67, "lower_mark_eV": -5.4, "upper_mark_eV": -3.8}, "Pb 6s": {"electrons_per_atom": 1.8, "centre_eV": -8.22, "lower_mark_eV": -10.5, "upper_mark_eV": -2.9}, "Pb 6p": {"electrons_per_atom": 2.2, "centre_eV": -2.92, "lower_mark_eV": -8.2, "upper_mark_eV": -0.5}}, "states_at_the_fermi_level_per_eV_per_atom": 0.45, "mean_states_per_eV_per_atom_in_ranges_from_the_fermi_level": {"−1.5 to 0 eV": 0.44, "−0.3 to 0 eV": 0.47, "0 to 0.3 eV": 0.44, "0 to 1.5 eV": 0.46}, "shares_at_the_fermi_level_percent": {"Pb 6p": 78, "Pb 6s": 9, "Au 5d": 5, "the rest": 7}, "states_at_the_fermi_level_per_eV_per_atom_of_its_element": {"Au 5d": 0.083, "Pb 6s": 0.056, "Pb 6p": 0.47}}, "structure": {"cell": {"a": 12.13, "c": 5.98}, "sites": [["Au", "8f", 0.2949, 0, 0], ["Pb", "8g", 0.3601, 0, 0.5], ["Pb", "8i", 0.0961, 0.0961, 0.255], ["Pb", "8i", 0.2006, 0.2006, 0.7724]], "relaxed_in": "r²SCAN", "starting_structure": "a measured one from the Crystallography Open Database"}, "ground_state": {"method": "r²SCAN", "program": "our DFT code", "energy_above_hull_meV_per_atom": 1, "magnetic_order": "none"}, "notes_on_the_results": {"notes": ["Within 1.5 eV of the Fermi level the density of states, per eV and atom and averaged over about 0.1 eV, is highest (0.50) at −1.10 eV. Within 1.5 eV of the Fermi level it is lowest (0.35) at −0.65 eV."]}, "run_times": {"this_property": ["Our DFT code, r²SCAN single point with density of states (16 atoms, 7×7×7 k-mesh, 12×12×12 k-mesh for the density of states): 2.1 min on 16 vCPUs (AMD EPYC)."]}}